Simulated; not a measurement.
{"formula": "PSF3", "space_group": "P2_1/c", "property": "spin–orbit splittings at the band edges", "method": {"name": "r²SCAN with spin–orbit coupling", "program": "dft", "known_error": "In our tests on 11 semiconductors with no atom heavier than tellurium, r²SCAN's split-off energies were typically 5% under the measured ones (in Carrier and Wei, arXiv:cond-mat/0403409), while its gaps are usually too narrow, and its spin splittings have had only one test against measurement (Sakano et al., arXiv:1205.3005)."}, "notes": ["The bands, and so the gap, were made self-consistent with spin–orbit coupling, with no atom moved.", "The crystal has an inversion, which with time reversal keeps every level twofold, so no band's spins are split.", "Coordinates of k are in the reciprocal axes of the conventional cell.", "The remaining notes are on the crystal's structure and ground state.", "In a crystal of molecules, the gap in r²SCAN+rVV10 was typically 35 to 45% narrower than by G₀W₀ in our tests."], "caution": "The crystal's structure or ground state is in some doubt; see the notes after the results.", "values": {"r²SCAN_gap_without_the_coupling_eV": 5.46, "r²SCAN_gap_with_the_coupling_eV": 5.46, "valence_top_at": "near k = (0, 0.46, 0)", "conduction_bottom_at": "Γ", "valence_spin_splitting_meV": 0, "valence_spin_splitting_coefficient_α_eV_Å": 0, "conduction_spin_splitting_meV": 0, "conduction_spin_splitting_coefficient_α_eV_Å": 0}, "structure": {"cell": {"a": 8.243, "b": 5.771, "c": 9.129, "beta": 123.51}, "sites": [["P", "4e", 0.2167, 0.2111, -0.0041], ["S", "4e", 0.32, 0.5825, 0.5864], ["F", "4e", 0.0182, 0.2235, 0.8191], ["F", "4e", 0.1759, 0.1279, 0.607], ["F", "4e", 0.3338, 0.1227, 0.4566]], "relaxed_in": "r²SCAN+rVV10", "starting_structure": "a calculated one from the Alexandria database"}, "ground_state": {"method": "r²SCAN+rVV10", "program": "dft", "energy_above_hull_meV_per_atom": 6, "magnetic_order": "none"}, "notes_on_the_results": {"notes": ["Without the coupling, neither edge is a threefold level that lies clear of the other bands, so no split-off energy is given.", "The remaining notes are on the crystal's structure and ground state.", "The crystal's relaxation moved far from the starting structure.", "The crystal lies 6 meV per atom above another structure of this formula, one built by analogy with a form of PHSF₂, in space group P2_1/c too but with its atoms arranged differently."]}, "run_times": {"this_property": ["r²SCAN single point (20 atoms, 24 k-points): 14 s on 4 vCPUs (Intel Xeon).", "r²SCAN single point (20 atoms, 120 k-points): 7 s on 16 vCPUs (Intel Xeon).", "r²SCAN single point with band energies, 2 runs (20 atoms, 24 k-points): 5 s (bands at 84 k-points) and 8 s (bands at 35 k-points) on 16 vCPUs.", "r²SCAN+SOC single point with band energies (20 atoms, 24 k-points, with a search for the band edges over many further k-points): 20 s on 16 vCPUs (Intel Xeon).", "Together these used 12 vCPU-minutes."]}}